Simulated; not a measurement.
{"formula": "CaIn2N2", "space_group": "R-3m", "property": "plasma frequency and Fermi velocity", "method": {"name": "r²SCAN", "program": "The DFT code and BoltzTraP2 26.3.1", "known_error": "In our tests on 28 metals, its plasma frequencies missed the measured ones by 13% in the median and were mostly too high, most of all in the magnets Fe and FeSn, at 1.7 and 2.6 times the measured."}, "caution": "Some of these results are doubtful; see the notes after them.", "structure": {"cell": {"a": 3.411, "c": 23.453}, "sites": [["Ca", "3a", 0, 0, 0], ["In", "6c", 0, 0, 0.2218], ["N", "6c", 0, 0, 0.3983]], "relaxed_in": "r²SCAN", "starting_structure": "a calculated one from the Materials Project"}, "values": {"plasma_frequency_eV": null, "rms_fermi_velocity_1e5_m_per_s": null, "resistivity_times_mean_free_path_1e-16_ohm_m2": null}, "ground_state": {"method": "r²SCAN", "program": "dft", "energy_above_hull_meV_per_atom": 81, "magnetic_order": "none"}, "notes_on_the_results": {"notes": ["The sums over the Fermi surface are at 300 K, without spin–orbit coupling. The plasma frequency is Drude's, unscreened. All electrons are taken to have one mean free path λ, which isn't calculated. Correlations that make electrons heavier are left out. The figures below failed a check, so they are only a guide, and aren't given as values.", "The plasma frequency is 0.39 eV in the ab plane and 0.11 along c, with a root mean square of 0.32. The root-mean-square velocity is 4.72 × 10⁵ m/s. On their own k-mesh, these sums have 0.003 states per eV and atom at the Fermi level.", "The resistivity times λ is 1600 × 10⁻¹⁶ Ω m² in the ab plane and 16000 along c, with a harmonic mean of 2300. A product of over 999 isn't given as a value, since it is only rough, and the k-mesh's noise can make it far too low.", "With under 0.02 states per eV and atom at the Fermi level the sums are unsure, since the k-meshes may miss or misjudge such small pockets of carriers. The valence and conduction bands overlap by next to nothing, if at all, so the number of carriers depends strongly on the temperature.", "These figures aren't settled: between the two densest k-meshes that were used, the lowest, the middle and the highest plasma frequency differ by 0.07, 0.15 and 0.15 eV, and their root mean square by 38%.", "These figures fail our check of the slopes at some points, where the interpolated ones are about 22% too shallow.", "The remaining notes are on the crystal's structure and ground state.", "The crystal lies 81 meV per atom above another structure of this formula, one from our own calculations in space group R-3m too but with its atoms arranged differently.", "The ground state's bands, in r²SCAN, touch or overlap only slightly, and that functional can close a real gap."]}, "run_times": {"this_property": ["r²SCAN single point with band energies, 6 runs (5 atoms, 432 k-points): from 9 s (bands at 104 k-points) to 12 s (bands at 319 k-points) on 4 vCPUs (AMD EPYC), summing to 60 s.", "r²SCAN single point with band energies, 4 runs (5 atoms, 432 k-points): from 8 s (bands at 713 k-points) to 27 s (bands at 3,683 k-points) on 16 vCPUs, summing to 68 s.", "BoltzTraP2, band interpolation and Boltzmann transport, 4 runs (5 atoms, 2 bands): from 3 s (104 irreducible k-points) to 35 s (2,317 irreducible k-points) on 4 vCPUs (AMD EPYC), summing to 47 s.", "BoltzTraP2, band interpolation and Boltzmann transport (5 atoms, 2 bands, 7,365 irreducible k-points): 3.2 min on 32 vCPUs (Intel Xeon).", "Together these used 2.1 vCPU-hours."]}}